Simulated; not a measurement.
{"formula": "La6Ge2PS3", "space_group": "C2/m", "property": "plasma frequency and Fermi velocity", "method": {"name": "r²SCAN+rVV10", "program": "The DFT code and BoltzTraP2 26.3.1", "known_error": "In our tests on 28 metals, its plasma frequencies missed the measured ones by 13% in the median and were mostly too high, most of all in the magnets Fe and FeSn, at 1.7 and 2.6 times the measured."}, "notes": ["BoltzTraP2 interpolated the bands from 457 irreducible k-points. The sums over the Fermi surface are at 300 K, without spin–orbit coupling. The plasma frequency is Drude's, unscreened. All electrons are taken to have one mean free path λ, which isn't calculated. Correlations that make electrons heavier are left out."], "structure": {"cell": {"a": 18.607, "b": 4.292, "c": 8.521, "beta": 102.71}, "sites": [["La", "4i", 0.1654, 0, 0.0826], ["La", "4i", 0.1665, 0, 0.5828], ["La", "4i", 0.4993, 0, 0.754], ["Ge", "4i", 0.3345, 0, 0.6694], ["P", "2a", 0, 0, 0], ["S", "2c", 0, 0, 0.5], ["S", "4i", 0.3341, 0, 0.1664]], "relaxed_in": "r²SCAN+rVV10", "starting_structure": "a calculated one from the Alexandria database"}, "values": {"plasma_frequency_eV": 2.68, "rms_fermi_velocity_1e5_m_per_s": 5.8, "resistivity_times_mean_free_path_1e-16_ohm_m2": 40.4, "lowest_plasma_frequency_eV": 2.39, "highest_plasma_frequency_eV": 2.86, "resistivity_times_mean_free_path_along_best_axis_1e-16_ohm_m2": 35.2, "resistivity_times_mean_free_path_along_worst_axis_1e-16_ohm_m2": 50.8}, "ground_state": {"method": "r²SCAN+rVV10", "program": "dft", "energy_above_hull_meV_per_atom": 17, "magnetic_order": "none"}, "notes_on_the_results": {"notes": ["The plasma frequency is 2.86 eV along b, 2.76 at 6° from the normal to the ab plane and 2.39 at 6° from a, with a root mean square of 2.68. On their own k-mesh, these sums have 0.23 states per eV and atom at the Fermi level.", "The resistivity times λ is 35.2 × 10⁻¹⁶ Ω m² along b, 38.3 at 8° from the normal to the ab plane and 50.8 at 8° from a, with a harmonic mean of 40.4."]}, "run_times": {"this_property": ["r²SCAN+rVV10 single point with band energies, 5 runs (12 atoms, 162 k-points): from 17 s (bands at 69 k-points) to 35 s (bands at 320 k-points) on 16 vCPUs (AMD EPYC), summing to 2.3 min.", "BoltzTraP2, band interpolation and Boltzmann transport, 3 runs (12 atoms, 5 bands): from 4 s (69 irreducible k-points) to 5 s (457 irreducible k-points) on 4 vCPUs (AMD EPYC), summing to 13 s.", "Together these used 37 vCPU-minutes."]}}